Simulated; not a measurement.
{"formula": "AgSb3S5", "space_group": "C2/m", "property": "refractive index and optical absorption", "method": {"name": "r²SCAN by independent particles, moved to HSE06's gap, without excitons, local fields, phonons or spin–orbit coupling", "program": "dft", "known_error": "In our tests on 54 crystals with direct gaps over 1.2 eV, it missed the refractive index measured below the gap by 3% on average, while Abbe numbers were about a quarter too high, and absorption near the edge was often only half the measured."}, "notes": ["If p, d or f levels of Sb form a band edge, spin–orbit coupling mixes them, which can brighten a weak or forbidden transition, though not one that parity forbids, and can shrink the spread between polarisations.", "The onsets share the error of HSE06's gap. In our tests on 80 compounds of Cu or Ag, HSE06 missed the measured gap by 0.35 eV on average, and was usually too narrow.", "Coordinates of k are in the reciprocal axes of the conventional cell.", "The remaining notes are on the crystal's structure and ground state.", "r²SCAN puts Cu's and Ag's filled d levels too high, so such a compound's gap is typically 0.6 to 1.1 eV too narrow, and can close."], "caution": "Some of these results are doubtful; see the notes after them.", "structure": {"cell": {"a": 13.368, "b": 3.936, "c": 16.307, "beta": 96.68}, "sites": [["Ag", "2a", 0, 0, 0], ["Ag", "2d", 0, 0.5, 0.5], ["Sb", "4i", 0.0201, 0, 0.2871], ["Sb", "4i", 0.2449, 0, 0.613], ["Sb", "4i", 0.285, 0, 0.1057], ["S", "4i", 0.0748, 0, 0.863], ["S", "4i", 0.145, 0, 0.4413], ["S", "4i", 0.3452, 0, 0.9671], ["S", "4i", 0.3515, 0, 0.7538], ["S", "4i", 0.4051, 0, 0.3528]], "relaxed_in": "r²SCAN", "starting_structure": "a guess, made by putting other elements into another crystal's structure, and relaxing or resizing it with learned potentials"}, "values": {"refractive_index_at_long_wavelengths": 3.95, "electronic_permittivity": 15.6, "refractive_index_at_589_nm": 4.69, "refractive_index_at_589_nm_by_polarisation": {"at 3° from c": 4.16, "along b": 5.05, "nearly perpendicular to the bc plane": 4.93}, "birefringence_at_long_wavelengths": 0.493, "birefringence_at_589_nm": 0.897, "abbe_number": null, "onset_of_direct_absorption_at_1_per_μm_eV": 1.01, "onset_above_band_gap_eV": 0.33, "onset_of_direct_absorption_at_10_per_μm_eV": 1.58, "direct_absorption_at_589_nm_per_μm": 35, "efficiency_of_an_ideal_solar_cell_0.5_μm_thick_by_direct_absorption_percent": 18.2}, "ground_state": {"method": "r²SCAN", "program": "dft", "energy_above_hull_meV_per_atom": 35, "magnetic_order": "none"}, "notes_on_the_results": {"notes": ["Every transition is moved up by 0.28 eV, which makes the least direct gap 0.71 eV, as in HSE06. The band gap in HSE06 is 0.68 eV, and without phonons nothing is absorbed between the two.", "The transition across r²SCAN's least direct gap, at a point near k = (1, 0, −0.25), is weak: its Kane energy 2|p|²/m is 0.16 eV, as a mean over polarisations. The first transition at that point whose mean Kane energy is 1 eV or more lies 0.64 eV higher.", "Direct absorption that is under 1 per μm, but can still matter in a thick piece, begins at the least direct gap of 0.71 eV.", "Some polarisation reaches 1 per μm at 0.90 eV, and at 1.20 eV all of them do, a spread of 0.30 eV. The first polarisation lies nearly perpendicular to the bc plane and the last along b, 90° apart.", "Up to 8 eV, the mean ε₂, smoothed, has a peak of 19 at 2.6 eV.", "Light of 589 nm lies above the direct gap, so the index there is the real part of a complex one, which we haven't tested and which can change fast with the wavelength. The mean index doesn't rise from 656 nm to 486, where it is 4.89 and 4.31, so it has no Abbe number.", "Sunlight (AM1.5G) offers 61.0 mA/cm² above the band gap of 0.68 eV, of which a film 500 nm thick on a mirror, with no reflection at its front, absorbs 49.0. With only the radiative loss of a perfect absorber with that gap, a film's efficiency would be 18.2%.", "Spin–orbit coupling, which is left out, narrows the least direct gap by 0.08 eV, and may move the onsets by as much."]}, "run_times": {"this_property": ["HSE06 single point with band energies (18 atoms, 40 k-points, bands at 7 k-points): 30 s on 32 vCPUs (AMD EPYC).", "HSE06 single point (18 atoms, 40 k-points): 2.2 min on 32 vCPUs (AMD EPYC).", "r²SCAN single point with independent-particle optics, 2 runs (18 atoms, 90 k-points): 22 s (1 k-point for the optics, 23 empty bands) and 25 min (79 empty bands) on 16 vCPUs.", "Together these used 8.3 vCPU-hours."]}}